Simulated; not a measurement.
{"formula": "Sc4RhZn2Al", "space_group": "R-3m", "property": "relaxed structure and formation energy", "method": {"name": "r²SCAN", "program": "dft", "known_error": "On alloys and other crystals with few anions or none in our tests, it missed measured formation enthalpies by 0.05 eV per atom and volumes by 1.5% on average. Its competing phases and elements may have used any of our builds. Put on one zero, their energies agreed within 0.13 meV per atom in nine of ten, but about one magnetic run in fifty ended in another state."}, "notes": ["A learned potential took the relaxation's first steps, and DFT finished it. No distortion of lower symmetry was looked for, except any that an order of spins or orbitals brings, so the crystal may be unstable against one.", "The hull is built from a list of measured and predicted phases of these elements, in the same method. Most of those were relaxed by a learned potential and then loosely by DFT, which in a few left the potential's cell as it was.", "In our tests the cohesive energies of 22 transition metals missed by 0.4 eV per atom on average, and a compound carries its elements' errors in proportion.", "The states at the Fermi level are averaged over about 0.1 eV.", "A label such as Sc1 counts that element's sites, in the structure's order.", "The formation energy is relative to hcp Sc (ferromagnetic in r²SCAN, unlike the real metal; the moments lower that metal by about 40 meV per Sc atom), fcc Rh, hcp Zn and fcc Al.", "Our list of phases has no other structure of this formula, so none was compared."], "structure": {"cell": {"a": 4.692, "c": 22.864}, "sites": [["Sc", "6c", 0, 0, 0.1195], ["Sc", "6c", 0, 0, 0.3709], ["Rh", "3a", 0, 0, 0], ["Zn", "6c", 0, 0, 0.2452], ["Al", "3b", 0, 0, 0.5]], "relaxed_in": "r²SCAN", "before_relaxation": {"source": "a calculated one from the Alexandria database", "space_group": "R-3m", "cell": {"a": 4.708, "c": 23.012}, "sites": [["Sc", "6c", 0, 0, 0.12], ["Sc", "6c", 0, 0, 0.3713], ["Rh", "3a", 0, 0, 0], ["Zn", "6c", 0, 0, 0.2453], ["Al", "3b", 0, 0, 0.5]]}}, "values": {"formation_energy_eV_per_atom": -0.591, "energy_above_hull_meV_per_atom": 10, "cohesive_energy_eV_per_atom": 4.1, "band_gap_eV": 0.0, "states_at_fermi_level_per_eV_per_atom": 0.54, "unenhanced_sommerfeld_coefficient_mJ_per_K2_per_mol_of_atoms": 1.28, "density_g_per_cm3": 5.03, "volume_Å3_per_atom": 18.16, "magnetic_order": "none", "dimensions_of_bonding": 3, "is_polar": false, "nearest_neighbours_Å": {"Sc–Rh": 2.73, "Sc–Zn": 2.8, "Sc–Al": 2.92}, "neighbours": {"Sc1": "1 Rh at 2.73 Å, 4 Zn (3 at 2.80 and 1 at 2.87 Å), 3 Al at 2.92 Å and 6 Sc (3 at 3.29 and 3 at 3.46 Å)", "Sc2": "3 Rh at 2.84 Å, 4 Zn (1 at 2.87 and 3 at 2.95 Å), 1 Al at 2.95 Å and 6 Sc (3 at 3.21 and 3 at 3.29 Å)", "Rh": "8 Sc (2 at 2.73 and 6 at 2.84 Å) [cube]", "Zn": "8 Sc (3 at 2.80, 2 at 2.87 and 3 at 2.95 Å) and 3 Al at 3.25 Å", "Al": "8 Sc (6 at 2.92 and 2 at 2.95 Å) and 6 Zn at 3.25 Å"}, "shortest_distances_of_other_pairs_Å": {"Rh–Zn": 3.38}, "lowest_mixture_of_other_formulas": [{"formula": "Sc6RhZn5", "space_group": "Cmmm", "share_of_atoms": 0.6, "formation_energy_eV_per_atom": -0.519, "structure_is_from": "Alexandria"}, {"formula": "Sc6Rh5Al7", "space_group": "P6_3/mcm", "share_of_atoms": 0.2, "formation_energy_eV_per_atom": -0.96, "structure_is_by_analogy": true}, {"formula": "Sc4RhAl", "space_group": "F-43m", "share_of_atoms": 0.117, "formation_energy_eV_per_atom": -0.567, "structure_is_from": "Alexandria"}, {"formula": "Sc2Al", "space_group": "P6_3/mmc", "share_of_atoms": 0.083, "formation_energy_eV_per_atom": -0.376, "structure_is_from": "the Materials Project"}], "energy_above_that_mixture_meV_per_atom": 10}, "notes_on_the_results": {"notes": ["No lower state came from starting with parallel or opposed spins."]}, "run_times": {"relaxation_and_ground_state": ["The learned potential PET-MAD, first guess at the structure, which DFT may not use (8 atoms): 12 s on 4 vCPUs (AMD EPYC).", "r²SCAN single point, 11 runs: from 7 s (8 atoms, 256 k-points, light settings) to 21 s (16 atoms, 128 k-points, spin-polarised, light settings) on 4 vCPUs (AMD EPYC), summing to 2.5 min.", "r²SCAN relaxation (8 atoms, 256 k-points, 5 steps): 13 s on 4 vCPUs (AMD EPYC).", "r²SCAN single point with band energies (8 atoms, 338 k-points, bands at 154 k-points): 16 s on 4 vCPUs (AMD EPYC).", "Together these used 13 vCPU-minutes."]}}